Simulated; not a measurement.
{"formula": "Tl3CeSc2S6", "space_group": "C2/m", "property": "magnetic ordering temperature, exchange couplings and magnons", "method": {"name": "r²SCAN+rVV10 fit to collinear orders' energies, with a classical Monte Carlo", "program": "The DFT code and UppASD 6.0.2", "known_error": "Our tests had too few crystals with such spins to give its error."}, "notes": ["These values belong to the calculated collinear order, which may well not be the real one, and another order would have others.", "The couplings are from the energies of collinear orders, with the relaxed crystal held. 10 runs were made, in cells of up to 24 atoms. The k-meshes have 30 to 45 points.", "The Curie–Weiss temperature is much rougher than an ordering temperature, and can have the wrong sign where couplings compete.", "With the same couplings, quantum spins S would have mean-field and Curie–Weiss temperatures (S + 1)/S times as large as these classical ones.", "The remaining notes are on the crystal's structure and ground state.", "r²SCAN leaves the 4f electron of trivalent Ce at the Fermi level, which can make an insulator a metal. A partly filled 4f shell has several states in r²SCAN, and a calculation can end in one that is up to 0.1 eV per atom above the lowest.", "Beside the open 4f shell of trivalent Ce, Eu or Yb, the gap in r²SCAN+rVV10 usually opens at the 4f levels, and was 4 to 8 times too narrow in our tests on five oxides.", "With spin–orbit coupling a gap in r²SCAN+rVV10 is usually too narrow, so it needn't be nearer the real one than the gap without.", "r²SCAN+rVV10 can choose the wrong magnetic order, or give one to a crystal that really has none."], "caution": "Some of these results are doubtful; see the notes after them.", "values": {"curie_temperature_K": null}, "structure": {"cell": {"a": 6.793, "b": 11.73, "c": 7.744, "beta": 106.91}, "sites": [["Tl", "2a", 0, 0, 0], ["Tl", "4g", 0, 0.3384, 0], ["Ce", "2d", 0, 0.5, 0.5], ["Sc", "4h", 0, 0.1666, 0.5], ["S", "4i", 0.2066, 0, 0.6913], ["S", "8j", 0.2443, 0.3213, 0.6971]], "relaxed_in": "r²SCAN+rVV10", "starting_structure": "a calculated one from the Alexandria database"}, "ground_state": {"method": "r²SCAN+rVV10", "program": "dft", "energy_above_hull_meV_per_atom": 20, "magnetic_order": "ferromagnetic", "kind_of_order_is_decided_in_this_method": false}, "notes_on_the_results": {"notes": ["Those differ slightly, which adds to the error of any difference between the runs, and can by itself fail a check.", "The fit is too poor for any of the figures below to be given as a value. Such a misfit comes from couplings of more than two spins, from orbitals that are filled differently in different orders, or from longer couplings than could be fitted.", "They are fitted to E = −Σ J e·e over pairs of unit vectors, so a positive J favours parallel spins. There are 4 couplings, out to 8.7 Å, which take in those of longer bonds. Of the couplings, 2 are too small to tell from none, and taken as none. The fit misses the energies by 0.04 meV per spin, where those energies span 0.52 meV per spin. The spins are Ce 1.0 μB, by the orders' net moments. Spin–orbit coupling is left out, and the functional describes the f moments of Ce badly, so what follows may be far from the truth.", "The chief couplings in meV, each with the first atom's number of such neighbours: Ce–Ce +0.12 (4 at 6.78 Å), +0.12 (2 at 6.79 Å).", "All of one atom's couplings add up to: Ce +0.71 meV.", "In the model this order is stable against every small turn, so no spiral, canting or other order lies lower.", "In a classical Monte Carlo (UppASD) it orders at 1.3 K, against 2.7 K in mean field. In one direction its order has next to no stiffness, since its layers or chains are hardly coupled or since couplings cancel, and a lone layer or chain of such spins never quite orders. So the Monte Carlo's figure is only an estimate: the temperature at which the order spreads across the finite sample that was simulated, or across one of its layers. Whether and where the real crystal orders would depend on its anisotropy and on quantum fluctuations, which are left out. The Curie–Weiss temperature is +2.7 K for these classical spins.", "Magnons, by UppASD's linear spin-wave theory without anisotropy: their band is 2.1 meV wide, and some spins twist almost freely, at least in one direction, so no stiffness is given for the long waves.", "The remaining notes are on the crystal's structure and ground state.", "The magnetic order is undecided, since the lowest states are too close to rank with confidence."]}, "run_times": {"this_property": ["r²SCAN+rVV10 single point, 6 runs (24 atoms, spin-polarised): from 38 s (30 k-points) to 2.0 min (45 k-points) on 16 vCPUs (Intel Xeon), summing to 7.7 min.", "r²SCAN+rVV10 single point, 4 runs (24 atoms, spin-polarised): from 36 s (36 k-points) to 69 s (45 k-points) on 16 vCPUs (Intel Xeon), summing to 3.1 min.", "UppASD, classical Heisenberg Monte Carlo temperature scan with the model's ground state and spin waves (1 spin and 3 couplings per cell, supercells of some thousands of spins): 39 s on 16 vCPUs (AMD EPYC).", "Together these used 3.0 vCPU-hours."]}}